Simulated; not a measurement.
{"material": "amorphous Hf₄₄Y₃₆Ta₂₀ oxide", "family": "amorphous high-κ oxides", "design": {"base": "Hf", "second": "Y", "second_percent": 36, "third": "Ta", "third_percent": 20, "fourth": null, "fourth_percent": 0, "nitrogen": 0}, "nominal_atomic_percent": {"Hf": 15.07, "O": 65.75, "Ta": 6.85, "Y": 12.33}, "method": "One cell of this glass, which learned potentials quenched from the melt and DFT then relaxed. One cell's values scatter about the glass's. Springs kept the hot anions from pairing. So fast a quench leaves more disorder than a real glass has, and the composition may really crystallise or unmix. VASP then calculated the cells in r²SCAN+rVV10 at one k-point, without spin. A cell counts as relaxed if no force is over 0.15 eV/Å. A learned potential proposes how the ions follow a strain or a field, and directions in which it slides are pinned. That can leave one cell's modulus a fifth too high. The moduli are Voigt's averages, an upper bound. Neighbours are counted within 1.32 times the cation's usual distance to its three nearest anions, and their means are over the cations. The mean bond length averages each kind of bond's median. The formation energy is from the elements' crystals and molecules, whose runs had their own cutoff and k-meshes, with no correction. The electrons' responses are plain r²SCAN's. The spectrum is of independent electrons on a finer mesh, with the empty bands raised by HSE06's shift. Tauc's line is fitted where α is 30,000 to 200,000 per cm, and no gap is given where it ends well below the cells' lowest transitions. The index is at 633 nm, from ε∞ in a finite field, with that spectrum's dispersion.", "check_against_measurements": {"summary": "Against measurements on dense films and bulk glasses of oxides and oxynitrides, this method's mean error, and its root-mean-square error in a change, were: density 1% low and 5% (45 cases); Young's modulus 18% low and 21% (29 cases); index 1% high and 3% (34 cases); dielectric constant κ 3% low and 37% (76 cases); Tauc gap 13% low and 23% (31 cases, and 1 with no value). Over amorphous materials of all sorts, they were 1% high and 2% for 50 bond lengths, and 1% high and 13% for 53 coordination numbers. No formation energy or thermal conductivity was compared.", "properties": {"density": {"bar": "met", "least_change_taken_as_resolved": "12%"}, "Young's modulus": {"bar": "missed, with an error in a change of 21% (23% among films), against a bar of 11% and 64% for predicting no change", "least_change_taken_as_resolved": "26%"}, "refractive index": {"bar": "missed, with an error in a change of 4.1% among films, against a bar of 3.5% and 19% for predicting no change", "least_change_taken_as_resolved": "7%"}, "dielectric constant κ": {"bar": "missed, with an error in a change of 37% (45% among films), against a bar of 15% and 90% for predicting no change", "least_change_taken_as_resolved": "57%"}, "Tauc gap": {"bar": "missed, with an error in a change of 23%, against a bar of 9% and 39% for predicting no change", "least_change_taken_as_resolved": "26%"}, "mean bond length": {"bar": "missed, with an error in a change of 2.7% among films, against a bar of 2% and 22% for predicting no change", "least_change_taken_as_resolved": "4%"}, "mean coordination number": {"bar": "missed, with an error in a change of 13% (15% among films), against a bar of 10% and 69% for predicting no change", "least_change_taken_as_resolved": "17%"}}}, "atoms_in_the_cell": {"Hf": 15, "O": 64, "Ta": 7, "Y": 11}, "density_g_per_cm3": 7.855, "youngs_modulus_gpa": 132.773, "mean_coordination": 6.394, "mean_bond_length_angstrom": 2.158, "formation_energy_ev_per_atom": -3.617, "bulk_modulus_gpa": 118.404, "shear_modulus_gpa": 50.557, "failures": [], "structure_from_the_learned_potential": {"cubic_cell_side_angstrom": 10.881, "positions_angstrom": {"Hf": [[1.908, 1.857, 5.563], [8.712, 8.14, 2.09], [10.152, 1.454, 7.583], [10.684, 5.982, 5.508], [9.352, 10.778, 4.55], [7.49, 5.622, 0.025], [8.122, 4.801, 7.43], [4.652, 9.653, 8.637], [1.809, 0.19, 8.805], [4.828, 3.839, 5.7], [4.051, 2.195, 10.669], [10.784, 9.434, 10.688], [7.546, 2.641, 9.482], [6.361, 9.155, 4.149], [9.943, 2.987, 4.454]], "O": [[5.012, 2.534, 1.706], [8.702, 9.207, 0.398], [5.879, 10.776, 7.606], [0.326, 4.949, 10.576], [6.597, 5.319, 6.179], [8.804, 4.092, 3.079], [3.479, 7.569, 0.605], [7.483, 8.87, 8.701], [1.252, 7.388, 5.181], [3.951, 3.707, 9.522], [9.058, 4.477, 5.641], [1.04, 2.208, 8.73], [0.532, 5.638, 7.578], [8.932, 6.388, 1.168], [0.752, 1.689, 3.892], [4.847, 7.76, 8.105], [10.685, 8.704, 1.844], [4.912, 5.497, 4.174], [0.372, 4.592, 4.222], [7.014, 2.98, 7.329], [9.006, 1.473, 3.334], [3.137, 2.986, 6.579], [3.148, 0.453, 4.912], [8.337, 9.604, 3.4], [9.112, 6.684, 6.768], [4.091, 5.246, 7.044], [7.041, 0.067, 5.004], [4.566, 8.771, 5.063], [6.987, 7.482, 3.135], [6.011, 1.693, 10.264], [8.922, 5.873, 9.226], [2.494, 8.853, 3.112], [5.454, 10.198, 2.698], [10.604, 0.087, 9.23], [3.637, 0.764, 9.315], [1.318, 6.489, 2.219], [0.697, 7.454, 10.651], [3.409, 4.891, 1.355], [9.399, 3.207, 8.5], [6.045, 6.802, 10.614], [1.065, 0.41, 6.758], [8.407, 3.761, 0.21], [3.634, 3.228, 3.995], [8.944, 1.579, 5.876], [8.535, 1.383, 0.038], [2.832, 9.64, 7.739], [9.321, 9.995, 6.529], [5.232, 9.8, 10.518], [6.237, 3.326, 3.872], [0.069, 3.003, 1.806], [2.028, 2.272, 0.374], [0.223, 2.821, 6.255], [10.195, 8.222, 8.768], [6.774, 4.611, 9.169], [0.155, 0.322, 1.109], [6.387, 4.867, 1.774], [1.876, 9.877, 10.456], [8.113, 0.924, 8.31], [0.216, 9.728, 4.321], [3.025, 0.664, 2.147], [7.123, 8.242, 5.981], [5.36, 1.868, 5.82], [2.532, 5.913, 9.51], [9.865, 6.927, 3.763]], "Ta": [[2.261, 6.284, 0.482], [1.284, 1.446, 1.971], [10.729, 6.386, 9.216], [6.915, 1.127, 6.623], [8.537, 8.482, 7.292], [4.723, 4.281, 2.619], [0.841, 8.111, 3.346]], "Y": [[4.776, 5.851, 9.215], [7.651, 2.589, 1.944], [10.55, 2.634, 10.539], [4.765, 1.216, 3.67], [2.444, 9.47, 5.561], [7.354, 5.416, 4.011], [2.199, 4.096, 8.167], [7.35, 10.507, 10.181], [5.109, 7.0, 6.132], [3.771, 9.606, 1.317], [10.49, 5.105, 2.062]]}}, "structure_relaxed_by_dft": {"cubic_cell_side_angstrom": 10.792, "positions_angstrom": {"Hf": [[1.89, 1.883, 5.385], [8.032, 8.161, 1.772], [10.058, 1.53, 7.373], [0.158, 5.665, 5.315], [9.356, 10.684, 4.26], [8.441, 6.105, 10.294], [8.306, 4.846, 7.156], [4.599, 9.768, 8.496], [1.688, 0.189, 8.778], [5.063, 3.677, 6.294], [3.926, 2.18, 0.118], [10.599, 9.547, 0.156], [7.492, 2.938, 9.322], [6.097, 9.01, 4.227], [9.79, 2.841, 4.182]], "O": [[5.086, 2.451, 1.856], [8.526, 9.6, 0.472], [6.275, 10.316, 7.629], [0.675, 4.776, 10.706], [6.635, 5.321, 5.981], [8.663, 4.05, 2.984], [3.754, 7.009, 0.44], [8.186, 8.497, 8.602], [1.498, 7.133, 4.862], [3.527, 4.23, 10.229], [9.152, 4.357, 5.438], [1.04, 2.242, 8.636], [0.877, 5.486, 7.235], [8.796, 6.355, 1.479], [0.388, 1.221, 3.959], [4.93, 7.806, 8.286], [10.195, 8.521, 1.924], [4.294, 5.103, 4.779], [0.561, 4.267, 3.985], [6.977, 3.129, 7.148], [8.613, 1.414, 3.104], [3.031, 3.155, 6.421], [3.034, 0.282, 4.983], [8.125, 9.391, 3.456], [9.141, 6.609, 6.187], [4.402, 5.069, 7.688], [6.414, 0.154, 4.907], [4.366, 8.527, 5.202], [6.661, 7.401, 3.135], [5.717, 2.465, 9.997], [9.515, 5.86, 8.559], [2.285, 8.889, 2.773], [5.214, 9.792, 2.611], [10.427, 0.195, 9.358], [3.515, 0.835, 9.374], [1.332, 6.526, 1.828], [10.293, 7.546, 10.212], [3.193, 4.632, 1.945], [9.362, 3.279, 8.319], [6.887, 7.216, 0.041], [0.972, 0.406, 6.776], [8.529, 4.106, 0.083], [2.716, 2.431, 3.501], [8.742, 1.599, 5.636], [8.241, 1.635, 10.716], [2.77, 9.589, 7.724], [9.042, 10.11, 6.255], [5.317, 9.846, 10.327], [5.396, 2.796, 4.43], [10.732, 2.801, 1.922], [1.864, 2.355, 0.413], [0.183, 2.761, 6.068], [0.069, 8.239, 7.442], [7.089, 5.088, 8.976], [0.367, 0.172, 1.462], [6.151, 4.766, 2.579], [1.75, 9.546, 10.31], [8.062, 1.122, 8.161], [0.13, 9.363, 4.406], [3.196, 0.647, 1.577], [7.013, 8.103, 5.951], [5.1, 1.661, 6.819], [2.136, 6.391, 9.324], [10.003, 6.563, 3.72]], "Ta": [[2.418, 5.629, 0.483], [1.438, 1.545, 2.136], [0.394, 6.849, 8.643], [6.831, 1.062, 6.56], [8.69, 8.374, 6.87], [4.556, 4.102, 3.18], [0.74, 7.952, 3.187]], "Y": [[5.152, 6.172, 9.661], [7.446, 2.723, 1.764], [10.504, 2.664, 10.427], [4.526, 0.899, 3.515], [2.132, 9.264, 5.659], [7.757, 5.727, 4.02], [2.316, 4.144, 8.234], [7.438, 10.437, 9.716], [5.014, 6.819, 6.317], [3.673, 9.246, 1.083], [10.461, 5.023, 2.004]]}}, "run_times": ["melt and quench on the learned potential PET-MAD-S 1.6 (with VASP's single points, to correct its pressure), 6 runs (96 to 102 atoms): 8,021 to 13,708 s each on 4 vCPUs (AMD EPYC).", "r²SCAN+rVV10 relaxation in VASP, 6 runs (96 to 102 atoms): 534 to 3,832 s each on 16 vCPUs (AMD EPYC).", "r²SCAN response to a field in VASP, 4 runs (96 to 102 atoms): 1,324 to 2,519 s each on 16 vCPUs (AMD EPYC, Intel Xeon).", "r²SCAN+rVV10 force constants in VASP, 4 runs (96 to 102 atoms): 577 to 818 s each on 16 vCPUs (AMD EPYC).", "r²SCAN+rVV10 elastic constants in VASP, 6 runs (96 to 102 atoms): 973 to 1,851 s each on 16 vCPUs (AMD EPYC).", "HSE06 levels in VASP, 4 runs (96 to 102 atoms): 271 to 591 s each on 16 vCPUs (AMD EPYC, Intel Xeon).", "r²SCAN optical spectrum in VASP, 4 runs (96 to 102 atoms): 630 to 1,066 s each on 16 vCPUs (AMD EPYC)."]}